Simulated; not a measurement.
{"formula": "Sc4SiTe", "space_group": "C2/c", "property": "electric field gradients and quadrupole couplings", "method": {"name": "r²SCAN", "program": "dft", "known_error": "In our tests on 74 crystals, none a known magnet or with a U, 83 quadrupole couplings lay typically 10% from the measured ones, but small ones can be far off, and in four salts with nearly degenerate d orbitals Fe's Mössbauer splittings were mostly 1.6 to 3 times too large."}, "notes": ["The gradients are for atoms at rest. Vzz is the tensor's principal value of largest size. A coupling is the size of eQVzz/h, for the isotope's tabulated quadrupole moment Q (Stone, IAEA, INDC(NDS)-0833, 2021). A site's number counts its element's sites in the structure's order.", "Spin–orbit coupling is left out, which can move the gradients at and beside Te. In our tests it moved some heavy elements' by next to nothing, and Bi's in Bi₂Se₃ by over half.", "The gradients are those of the magnetic state, whose order, uneven filling of the orbitals or slight distortion can give a site a gradient or an asymmetry that the structure's symmetry forbids. Where it makes a site's atoms differ, the largest is given. An NQR line leaves out the hyperfine field of that order, which would split it."], "caution": "Some of these results are doubtful; see the notes after them.", "structure": {"cell": {"a": 7.956, "b": 12.421, "c": 5.651, "beta": 111.47}, "sites": [["Sc", "8f", 0.0972, 0.1851, 0.0568], ["Sc", "8f", 0.2122, 0.4095, 0.3585], ["Si", "4e", 0, 0.9989, 0.25], ["Te", "4e", 0, 0.6136, 0.25]], "relaxed_in": "r²SCAN", "starting_structure": "a calculated one from the Alexandria database"}, "values": {"sites": {"Sc1": {"Vzz_1e21_V_per_m2": 3.36, "asymmetry": 0.45, "Vzz_axis": "towards a neighbouring Te", "isotope": "45Sc", "quadrupole_coupling_size_MHz": 17.9, "highest_NQR_line_MHz": 3.75}, "Sc2": {"Vzz_1e21_V_per_m2": -2.43, "asymmetry": 0.58, "Vzz_axis": "at 24° to its shortest bond (to Si)", "isotope": "45Sc", "quadrupole_coupling_size_MHz": 12.9, "highest_NQR_line_MHz": 2.67}, "Si": {"Vzz_1e21_V_per_m2": 4.69, "asymmetry": 0.03}, "Te": {"Vzz_1e21_V_per_m2": -7.9, "asymmetry": 0.59}}}, "ground_state": {"method": "r²SCAN", "program": "dft", "energy_above_hull_meV_per_atom": 120, "magnetic_order": "antiferromagnetic"}, "notes_on_the_results": {"notes": ["At Si and Te, a coarser mesh of k-points may change the gradient by up to a quarter, or by 0.04 × 10²¹ V/m² where it is small.", "The remaining notes are on the crystal's structure and ground state.", "DFT often gives a metal weak moments that the real one lacks, so this one's may not be real."]}, "run_times": {"this_property": ["r²SCAN single point with electric field gradients, 2 runs (24 atoms, spin-polarised): 4.6 min (176 k-points) and 6.5 min (384 k-points) on 16 vCPUs (AMD EPYC)."]}}